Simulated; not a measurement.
{"formula": "CrAl10", "space_group": "Fd-3m", "property": "orbital make-up of the electronic states", "method": {"name": "r²SCAN, with Löwdin's projections of the states", "program": "our DFT code", "known_error": "In our tests on 61 crystals, our DFT code and VASP agreed within 0.05 eV on a centre and 1 point on a share nine times in ten, but another choice of orbitals often changes a share by 10 to 60% of itself, and typically moves a centre by 0.1 eV, or by 0.3 for an early metal's d and 0.7 for a metal's p."}, "notes": ["Our DFT code projects the states on free atoms' orbitals, made orthogonal by Löwdin's method, and our own script averages over energy, so counts and shares are approximate.", "A shell's centre is the mean energy of the middle 80% of its filled states, over all its element's atoms, and its marks are the means around their 10% and 90% points. Its count includes its share of the bonds, so a formally empty shell has one too.", "Energies are from the Fermi level, and states are counted down to −17 eV. A shell may have gaps between its marks, so its centre is a mean and needn't be a level. Weight in a distant band can pull a mark far out, and the centre too.", "Densities of states are of both spins, and are converged to about 5%, except beside narrow peaks and in dips. Those at the Fermi level are averaged over about 0.1 eV, so beside a steep edge they take in its tail.", "The rest of the states lies in shells that aren't named, such as most elements' outer s, or in no orbital, as between the atoms. Most metals' empty p shells aren't projected on, so their neighbours' counts and shares take in part of that weight.", "The remaining notes are on the crystal's structure and ground state.", "r²SCAN puts the magnetic metals Cr, Fe and Co too low in energy beside many of their compounds, so one that has been made can seem unstable, most of all where that element is among its competing phases.", "r²SCAN can give a metal moments that are too large, or that the real one lacks, and can choose the wrong order."], "values": {"filled_shells": {"Cr 3d": {"electrons_per_atom": 5.6, "centre_eV": -2.12, "lower_mark_eV": -4.4, "upper_mark_eV": -0.5}, "Al 3p": {"electrons_per_atom": 2.1, "centre_eV": -4.29, "lower_mark_eV": -8.7, "upper_mark_eV": -1.0}}, "states_at_the_fermi_level_per_eV_per_atom": 0.4, "mean_states_per_eV_per_atom_in_ranges_from_the_fermi_level": {"−1.5 to 0 eV": 0.35, "−0.3 to 0 eV": 0.35, "0 to 0.3 eV": 0.36, "0 to 1.5 eV": 0.45}, "shares_at_the_fermi_level_percent": {"Al 3p": 49, "Cr 3d": 23, "the rest": 28}, "states_at_the_fermi_level_per_eV_per_atom_of_its_element": {"Cr 3d": 0.99, "Al 3p": 0.21}}, "structure": {"origin_choice": 2, "cell": {"a": 14.267}, "sites": [["Cr", "16c", 0, 0, 0], ["Al", "16d", 0.5, 0.5, 0.5], ["Al", "48f", 0.263, 0.125, 0.125], ["Al", "96g", 0.0594, 0.0594, 0.8239]], "relaxed_in": "r²SCAN", "starting_structure": "a guess, made by putting other elements into another crystal's structure, and relaxing or resizing it with learned potentials"}, "ground_state": {"method": "r²SCAN", "program": "our DFT code", "energy_above_hull_meV_per_atom": 51, "magnetic_order": "ferromagnetic"}, "notes_on_the_results": {"notes": ["Within 1.5 eV of the Fermi level the density of states, per eV and atom and averaged over about 0.1 eV, is highest (0.54) at +1.25 eV. Within 1.5 eV of the Fermi level it is lowest (0.29) at −0.95 eV."]}, "run_times": {"this_property": ["Our DFT code, r²SCAN single point with density of states, 2 runs (44 atoms, 8×8×8 k-mesh for the density of states, spin-polarised): 85 s (5×5×5 k-mesh) and 2.5 min (7×7×7 k-mesh) on 16 vCPUs (AMD EPYC)."]}}